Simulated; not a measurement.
{"formula": "CaCO3", "space_group": "P-1", "property": "phonon spectrum", "method": {"name": "harmonic phonons by finite displacements in r²SCAN", "program": "Our DFT code for the forces and phonopy 4.13 for the interpolation, with our own scripts for the force constants and sums", "known_error": "In our tests of r²SCAN, 11 of 136 crystals with a measured structure had an imaginary mode, and in 7 crystals whose lowest mode was at 20i to 73i cm⁻¹, VASP's lay within 9 cm⁻¹ of it."}, "notes": ["The force constants are from frozen waves at 12 distinct wavevectors, on a superlattice that is at least 12 Å across.", "The LO–TO splitting is from Born charges and ε∞ found by perturbation theory in our DFT code with r²SCAN.", "The optical frequencies at Γ are without the shift of the longitudinal modes.", "The zone's boundary is listed only where a wave doubles the cell.", "The dispersion's lines are in the reciprocal axes of the conventional cell, and run from Γ up to the wave that doubles the primitive cell. A point with * is interpolated, which is least sure for the lowest branches, and can make a real mode imaginary. At ζ = 0 the longitudinal modes have their shift for that direction.", "A negative frequency is an imaginary one.", "Wavevectors q are in the reciprocal axes of the conventional cell.", "The remaining notes are on the crystal's structure and ground state.", "The gap in r²SCAN is typically 20 to 30% too narrow, by our tests."], "caution": "Some of these results are doubtful; see the notes after them.", "structure": {"cell": {"a": 3.838, "b": 5.016, "c": 6.528, "alpha": 95.61, "beta": 106.39, "gamma": 90.37}, "sites": [["Ca", "2i", 0.1021, 0.3148, 0.2566], ["C", "2i", 0.4937, 0.198, 0.7489], ["O", "2i", 0.2033, 0.7334, 0.1098], ["O", "2i", 0.3176, 0.3827, 0.6415], ["O", "2i", 0.3809, 0.9534, 0.7098]], "relaxed_in": "r²SCAN", "starting_structure": "a calculated one from the Materials Project"}, "values": {"has_imaginary_modes": true, "most_imaginary_frequency_cm-1": -28, "most_imaginary_at": "q = (1/2, 1/2, 0)", "highest_frequency_cm-1": 1620, "optical_frequencies_at_gamma_cm-1": [104, 113, 113, 144, 173, 191, 196, 227, 245, 261, 267, 286, 288, 298, 302, 690, 698, 715, 716, 855, 862, 1104, 1110, 1394, 1441, 1481, 1487], "highest_longitudinal_frequency_at_gamma_cm-1": 1620, "frequencies_at_zone_boundary_cm-1": {"q = (1/2, 1/2, 0)": [-28, 96, 111, 133, 148, 159, 177, 200, 209, 213, 231, 239, 256, 266, 277, 280, 297, 327, 692, 692, 718, 721, 859, 863, 1101, 1105, 1437, 1465, 1492, 1506], "q = (1/2, 1/2, 1/2)": [24, 52, 107, 120, 134, 152, 153, 173, 199, 218, 227, 256, 264, 268, 283, 285, 301, 329, 688, 697, 715, 724, 859, 863, 1103, 1103, 1428, 1452, 1499, 1505], "q = (0, 0, 1/2)": [51, 67, 84, 95, 102, 131, 150, 184, 199, 214, 226, 237, 270, 275, 287, 288, 327, 336, 694, 694, 715, 718, 861, 862, 1107, 1108, 1449, 1452, 1478, 1514], "q = (0, 1/2, 0)": [59, 98, 98, 127, 137, 141, 165, 204, 208, 230, 247, 263, 265, 279, 280, 288, 306, 321, 691, 692, 711, 718, 858, 861, 1104, 1106, 1409, 1430, 1511, 1615], "q = (0, 1/2, 1/2)": [75, 95, 116, 126, 160, 163, 179, 185, 192, 215, 243, 246, 268, 275, 297, 300, 325, 327, 687, 695, 712, 716, 857, 861, 1104, 1105, 1401, 1421, 1550, 1573], "q = (1/2, 0, 1/2)": [77, 113, 122, 126, 129, 154, 169, 177, 204, 206, 216, 232, 251, 271, 289, 290, 309, 318, 692, 697, 712, 714, 861, 864, 1107, 1109, 1424, 1437, 1482, 1518], "q = (1/2, 0, 0)": [103, 105, 117, 137, 152, 159, 171, 183, 194, 214, 226, 246, 247, 268, 285, 290, 295, 324, 691, 697, 712, 713, 857, 864, 1107, 1109, 1428, 1441, 1480, 1530]}, "dispersion_cm-1": {"(ζ, 0, 0)": {"ζ = 0": [0, 0, 0, 104, 113, 115, 144, 173, 196, 212, 229, 245, 266, 267, 288, 288, 298, 387, 690, 698, 715, 716, 858, 862, 1105, 1110, 1441, 1445, 1487, 1543], "ζ = 1/4*": [69, 94, 103, 120, 127, 140, 161, 167, 202, 210, 221, 235, 249, 263, 272, 295, 307, 364, 694, 695, 713, 716, 858, 864, 1106, 1110, 1431, 1446, 1484, 1535], "ζ = 1/2": [103, 105, 117, 137, 152, 159, 171, 183, 194, 214, 226, 246, 247, 268, 285, 290, 295, 324, 691, 697, 712, 713, 857, 864, 1107, 1109, 1428, 1441, 1480, 1530]}, "(0, ζ, 0)": {"ζ = 0": [0, 0, 0, 104, 113, 117, 144, 173, 193, 196, 245, 259, 267, 274, 288, 295, 298, 379, 689, 698, 715, 717, 856, 862, 1105, 1110, 1402, 1441, 1487, 1614], "ζ = 1/4*": [31, 75, 89, 109, 133, 152, 166, 170, 187, 208, 236, 253, 269, 274, 291, 293, 304, 356, 689, 696, 713, 718, 856, 862, 1104, 1109, 1405, 1436, 1498, 1615], "ζ = 1/2": [59, 98, 98, 127, 137, 141, 165, 204, 208, 230, 247, 263, 265, 279, 280, 288, 306, 321, 691, 692, 711, 718, 858, 861, 1104, 1106, 1409, 1430, 1511, 1615]}, "(0, 0, ζ)": {"ζ = 0": [0, 0, 0, 104, 113, 123, 144, 173, 196, 199, 227, 245, 267, 271, 288, 297, 298, 383, 690, 698, 715, 716, 861, 862, 1104, 1110, 1441, 1452, 1487, 1512], "ζ = 1/4*": [32, 40, 78, 98, 106, 124, 146, 173, 200, 204, 234, 250, 253, 276, 286, 295, 306, 367, 691, 697, 715, 717, 861, 862, 1105, 1109, 1443, 1453, 1483, 1513], "ζ = 1/2": [51, 67, 84, 95, 102, 131, 150, 184, 199, 214, 226, 237, 270, 275, 287, 288, 327, 336, 694, 694, 715, 718, 861, 862, 1107, 1108, 1449, 1452, 1478, 1514]}}, "density_of_states": {"bin_width_cm-1": 100, "percent_of_modes": [7, 21, 26, 6, 0, 0, 7, 7, 7, 0, 0, 7, 0, 0, 9, 4, 0], "percent_imaginary": 0.1}, "mean_frequency_cm-1": null, "zero_point_energy_meV_per_atom": null, "vibrational_entropy_J_per_K_mol_atoms": null, "isochoric_heat_capacity_J_per_K_mol_atoms": null}, "measured": ["Measured on CaCO3 (Pnma): highest zone-centre phonon 1575 cm⁻¹ (298 K, Raman spectroscopy)."], "ground_state": {"method": "r²SCAN", "program": "our DFT code", "energy_above_hull_meV_per_atom": 7, "magnetic_order": "none"}, "notes_on_the_results": {"notes": ["There are imaginary modes at 1 of the 12 wavevectors that were calculated. The lowest calculated mode is 28i cm⁻¹ at q = (1/2, 1/2, 0). It has 61% of its kinetic energy on O and 36% on Ca. O moves furthest. So the crystal would distort at 0 K, unless zero-point motion prevents it. Heat can make such a structure stable, which harmonic phonons can't show.", "The sums over the modes don't count as values, since they need every mode to be real. With every imaginary mode taken as a real one of the same size, the sums over the zone give a mean frequency of 543 cm⁻¹, a zero-point energy of 101.0 meV per atom, and at 298 K an entropy of 18.2 and a heat capacity of 15.9 J/(K·mol of atoms). The lowest gap in the spectrum runs from 395 to 687 cm⁻¹.", "The remaining notes are on the crystal's structure and ground state.", "The crystal lies 7 meV per atom above another structure of this formula, a measured one (COD 9000965) in space group R-3c."]}, "run_times": {"this_property": ["Our DFT code, r²SCAN single point, 33 runs (10 atoms, 128 k-points): 13 to 20 s each on 4 vCPUs (AMD EPYC), summing to 8.9 min.", "Our DFT code, r²SCAN single point, 172 runs: from 6 s (20 atoms, 64 k-points) to 22 s (40 atoms, 32 k-points) on 16 vCPUs, summing to 34 min.", "Our DFT code, r²SCAN DFPT permittivity and Born charges with their ground state (10 atoms, 84 k-points, further k-points of its own for the field's response): 8 s on 16 vCPUs (AMD EPYC).", "phonopy, phonon spectrum and thermal properties from given force constants (10 atoms): 7 s on 4 vCPUs (AMD EPYC).", "phonopy, phonon density of states from given force constants (10 atoms): 4 s on 4 vCPUs (AMD EPYC).", "phonopy, phonon dispersion from given force constants (10 atoms): 2 s on 4 vCPUs (AMD EPYC).", "Together these used 9.7 vCPU-hours."]}}